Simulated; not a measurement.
{"formula": "Nb2V3Pt", "space_group": "P6_3/mmc", "property": "optical response and colour of a metal", "method": {"name": "r²SCAN", "program": "dft", "known_error": "In our tests on 21 metals, its reflectance near 633 nm missed the measured one by 4 percentage points in the median, but by 19 to 28 in copper, TiN and AuAl₂, and in an earlier test by 38 in VN."}, "notes": ["The spectrum is that of independent particles, without local fields or spin–orbit coupling. The free electrons' damping isn't calculated, but taken as 0.1 eV. The transitions between bands are smeared by 0.1 eV, and their lifetimes, which would smooth peaks and dips, are left out.", "A reflectance is a flat surface's at normal incidence, and the colour is that of its mirror reflection in daylight. They and ε are means over polarisations. The film is free-standing and has that mean ε, and the sunlight is AM1.5G. The sphere is far smaller than the wavelength, and a value for a range is a mean over photon energy.", "The lowest plasmon is taken as the first energy at which ε₁ rises through zero with an ε₂ under 2, or under 5 if that zero is sharp. The strongest peak of energy loss can lie far higher. Over 8 eV ε₁ often grazes zero, so the plasmon can be many eV wide, and another zero could have counted. Its energy hasn't been tested against measurement."], "values": {"unscreened_plasma_energy_of_free_electrons_eV": 3.1, "least_unscreened_plasma_energy_over_polarisations_eV": 2.8, "polarisation_of_plasmon_and_onset": "along c", "lowest_plasmon_eV": 9.66, "interband_onset_eV": null, "reflectance_percent": {"450 nm": 59, "550 nm": 61, "633 nm": 60, "650 nm": 61}, "permittivity_at_633_nm": {"ε1": 1.3, "ε2": 32}, "interband_ε2": {"0.5 eV": 95, "0.75 eV": 58, "1 eV": 50, "1.25 eV": 43, "1.5 eV": 37, "2 eV": 32, "3 eV": 18, "5 eV": 12}, "colour_CIELAB": {"L*": 82, "a*": -1, "b*": 2, "C*": 3}, "sunlight_absorbed_by_an_opaque_piece_percent": 38, "daylight_through_a_10_nm_film_percent": 14, "width_of_hyperbolic_range_eV": 0.0, "absorption_of_a_small_sphere_in_water_um2_per_um3": {"400 to 700 nm": 11, "700 to 1350 nm": 3.5}, "mean_interband_ε2_from_800_to_2500_nm": 53}, "structure": {"cell": {"a": 5.008, "c": 8.448}, "sites": [["Nb", "4f", "1/3", "2/3", 0.0585], ["V", "6h", 0.826, 0.652, 0.25], ["Pt", "2a", 0, 0, 0]], "relaxed_in": "r²SCAN", "starting_structure": "a guess, made by putting other elements into another crystal's structure, and relaxing or resizing it with learned potentials"}, "ground_state": {"method": "r²SCAN", "program": "dft", "energy_above_hull_meV_per_atom": 10, "magnetic_order": "none"}, "notes_on_the_results": {"notes": ["The free electrons' plasma energy is 3.10 eV (2.8 across c and 3.6 along c). The plasmon is given for light polarised along c, where the crystal conducts best. That polarisation's ε₁ first rises through zero at 0.90 eV, but with an ε₂ of 43 that is too damped to count as a plasmon. The lowest zero that is sharp, or has little loss, is the plasmon at 9.66 eV.", "For light polarised along c, the ε₂ of the transitions between bands is already over 1 at 0.3 eV, the lowest energy that is looked at, so no onset is given. A clear window, in which it stays under 1 just above the plasmon, is looked for only where the plasmon lies under 5 eV.", "The absorption of a small sphere of it in water has no strong, clear peak between 0.5 and 5 eV, but rises to 38 μm² per μm³ by 5 eV. The sphere's plasmon needs ε₁ near −3.5 and a small ε₂.", "From 3.18 eV to 3.47 eV, ε₁ is negative for one polarisation and positive for another, and that is the widest of several such stretches. But to count as hyperbolic it has to be larger in size than ε₂ in both, and no such range is 0.05 eV wide. Within that stretch it comes nearest at 3.41 eV, where ε is 0.77 + 18i across c and −0.69 + 16i along c."]}, "run_times": {"this_property": ["r²SCAN single point with independent-particle optics (12 atoms, 405 k-points, 200 bands, k·p interpolation between the k-points): 2.2 min on 4 vCPUs (AMD EPYC)."]}}